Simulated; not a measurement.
{"formula": "Ti3C2As", "space_group": "P6_3/mmc", "property": "relaxed structure and formation energy", "method": {"name": "r²SCAN", "program": "dft", "known_error": "On alloys and other crystals with few anions or none in our tests, it missed measured formation enthalpies by 0.05 eV per atom and volumes by 1.5% on average. Its competing phases and elements may have used any of our builds. Put on one zero, their energies agreed within 0.13 meV per atom in nine of ten, but about one magnetic run in fifty ended in another state."}, "notes": ["A learned potential took the relaxation's first steps, and DFT finished it. No distortion of lower symmetry was looked for, except any that an order of spins or orbitals brings, so the crystal may be unstable against one.", "The hull is built from a list of measured and predicted phases of these elements, in the same method. Most of those were relaxed by a learned potential and then loosely by DFT, which in a few left the potential's cell as it was.", "In our tests the cohesive energies of 22 transition metals missed by 0.4 eV per atom on average, and a compound carries its elements' errors in proportion.", "The states at the Fermi level are averaged over about 0.1 eV.", "A label such as Ti1 counts that element's sites, in the structure's order.", "Our list of phases has no other structure of this formula, so none was compared."], "structure": {"cell": {"a": 3.16, "c": 16.915}, "sites": [["Ti", "2a", 0, 0, 0], ["Ti", "4f", "1/3", "2/3", 0.1387], ["C", "4f", "1/3", "2/3", 0.575], ["As", "2b", 0, 0, 0.25]], "relaxed_in": "r²SCAN", "before_relaxation": {"source": "a calculated one, made by putting other elements into a structure from the Materials Project or the Crystallography Open Database and relaxing it with the learned potential PET-OMat", "space_group": "P6_3/mmc", "cell": {"a": 3.154, "c": 17.115}, "sites": [["Ti", "2a", 0, 0, 0], ["Ti", "4f", "1/3", "2/3", 0.1372], ["C", "4f", "1/3", "2/3", 0.5747], ["As", "2b", 0, 0, 0.25]]}}, "values": {"formation_energy_eV_per_atom": -1.012, "energy_above_hull_meV_per_atom": 0, "cohesive_energy_eV_per_atom": 6.37, "band_gap_eV": 0.0, "states_at_fermi_level_per_eV_per_atom": 0.57, "unenhanced_sommerfeld_coefficient_mJ_per_K2_per_mol_of_atoms": 1.35, "density_g_per_cm3": 5.51, "volume_Å3_per_atom": 12.19, "magnetic_order": "none", "dimensions_of_bonding": 3, "is_polar": false, "nearest_neighbours_Å": {"Ti–C": 2.12, "Ti–As": 2.62}, "neighbours": {"Ti1": "6 C at 2.22 Å and 12 Ti (6 at 2.97 and 6 at 3.16 Å) [TiC₆ octahedron]", "Ti2": "3 C at 2.12 Å, 3 As at 2.62 Å and 9 Ti (3 at 2.97 and 6 at 3.16 Å) [TiC₃As₃ octahedron, angles 74 to 96°]", "C": "6 Ti (3 at 2.12 and 3 at 2.22 Å)", "As": "6 Ti at 2.62 Å"}, "lowest_mixture_of_other_formulas": [{"formula": "TiC", "space_group": "Fm-3m", "share_of_atoms": 0.667, "formation_energy_eV_per_atom": -0.98, "structure_is_from": "the Materials Project"}, {"formula": "TiAs", "space_group": "P6_3/mmc", "share_of_atoms": 0.333, "formation_energy_eV_per_atom": -1.06, "structure_is_from": "the Materials Project"}], "energy_above_that_mixture_meV_per_atom": -5}, "notes_on_the_results": {"notes": ["Through its 6 C, Ti1 shares edges with 12 Ti, and corners with 6 Ti (Ti–C–Ti 176°). Through its 3 C and 3 As, Ti2 shares a face with 1 Ti, edges with 9 Ti, and corners with 9 Ti (Ti–C/As–Ti 139 to 176°).", "The formation energy is relative to ω-Ti (lower in r²SCAN than its usual form), graphite and black As (not its usual form).", "The relaxed crystal is itself among the listed phases, one from OQMD.", "No lower state came from starting with parallel or opposed spins."]}, "run_times": {"relaxation_and_ground_state": ["r²SCAN single point, 7 runs (12 atoms): from 6 s (432 k-points, light settings) to 22 s (363 k-points, spin-polarised, light settings) on 4 vCPUs, summing to 1.7 min.", "r²SCAN single point, 4 runs (spin-polarised, light settings): from 5 s (12 atoms, 363 k-points) to 12 s (24 atoms, 216 k-points) on 16 vCPUs, summing to 34 s.", "r²SCAN single point (12 atoms, 363 k-points, spin-polarised, light settings): 3 s on one H100 GPU.", "r²SCAN relaxation (12 atoms, 432 k-points, 6 steps): 20 s on 4 vCPUs (Intel Xeon 6975P-C).", "r²SCAN single point with band energies (12 atoms, 441 k-points, bands at 153 k-points): 18 s on 4 vCPUs (Intel Xeon 6975P-C).", "Together these used 18 vCPU-minutes and 3 s of an H100."]}}